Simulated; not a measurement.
{"formula": "Pb5(PO4)3Cl", "space_group": "P6_3/m", "property": "phonon spectrum", "method": {"name": "harmonic phonons by finite displacements in r²SCAN", "program": "Our DFT code for the forces and phonopy 4.13 for the interpolation, with our own scripts for the force constants and sums", "known_error": "In our tests of r²SCAN, 11 of 136 crystals with a measured structure had an imaginary mode, and in 7 crystals whose lowest mode was at 20i to 73i cm⁻¹, VASP's lay within 9 cm⁻¹ of it."}, "notes": ["The force constants are from frozen waves at 4 distinct wavevectors, on a superlattice that is at least 14 Å across.", "The LO–TO splitting is from Born charges and ε∞ found by perturbation theory in our DFT code with r²SCAN.", "The zone's boundary is listed only where a wave doubles the cell.", "The dispersion's lines are in the reciprocal axes of the conventional cell, and run from Γ up to the wave that doubles the primitive cell. A point with * is interpolated, which is least sure for the lowest branches, and can make a real mode imaginary. At ζ = 0 the longitudinal modes have their shift for that direction. Only the lowest and the highest modes are listed, and … stands for the rest.", "A negative frequency is an imaginary one.", "The vibrations are calculated without spin–orbit coupling, which can shift them with such heavy atoms.", "The remaining notes are on the crystal's structure and ground state.", "The gap in r²SCAN is typically 20 to 30% too narrow, by our tests.", "With spin–orbit coupling a gap in r²SCAN is usually too narrow, so it needn't be nearer the real one than the gap without."], "caution": "Some of these results are doubtful; see the notes after them.", "values": {"has_imaginary_modes": true, "most_imaginary_frequency_cm-1": -36, "most_imaginary_at": "M", "highest_frequency_cm-1": 1084, "optical_frequencies_at_gamma_cm-1": [-34, 11, 11, 31, 31, 43, 48, 48, 48, 48, 50, 51, 51, 55, 59, 62, 62, 63, 64, 64, 74, 78, 78, 79, 79, 90, 97, 97, 104, 104, 106, 107, 109, 109, 109, 109, 117, 117, 118, 118, 125, 133, 133, 136, 143, 143, 146, 152, 155, 155, 156, 156, 159, 160, 164, 164, 173, 174, 174, 193, 193, 195, 197, 212, 212, 214, 214, 233, 233, 374, 374, 376, 384, 384, 405, 414, 414, 420, 420, 426, 430, 526, 528, 528, 534, 534, 537, 537, 541, 544, 544, 548, 559, 566, 566, 569, 571, 573, 573, 913, 915, 921, 921, 923, 923, 948, 952, 952, 957, 961, 961, 981, 981, 987, 988, 988, 989, 1024, 1024, 1030, 1030, 1035, 1083], "frequencies_at_zone_boundary_cm-1": {"M": [-36, 16, 18, 30, 30, 31, 32, 36, 38, 40, 45, 47, 47, 53, 54, 58, 59, 60, 61, 61, 65, 66, 74, 76, 80, 80, 83, 84, 85, 87, 88, 89, 97, 104, 105, 105, 109, 110, 117, 118, 118, 125, 129, 130, 133, 133, 135, 137, 143, 145, 147, 150, 156, 158, 160, 162, 169, 172, 179, 180, 182, 188, 190, 194, 196, 200, 206, 208, 220, 223, 239, 253, 373, 376, 382, 384, 396, 405, 410, 411, 413, 422, 425, 433, 526, 527, 528, 535, 536, 538, 540, 542, 544, 546, 550, 555, 563, 570, 571, 573, 576, 578, 915, 915, 920, 921, 921, 924, 949, 950, 952, 962, 970, 981, 981, 982, 985, 987, 989, 989, 1020, 1022, 1025, 1055, 1072, 1084], "L": [29, 29, 32, 32, 35, 35, 39, 39, 42, 42, 48, 48, 53, 53, 59, 59, 64, 64, 67, 67, 70, 70, 78, 78, 82, 82, 90, 90, 91, 91, 96, 96, 98, 98, 109, 109, 111, 111, 117, 117, 125, 125, 128, 128, 136, 136, 140, 140, 143, 143, 148, 148, 153, 153, 160, 160, 174, 174, 183, 183, 184, 184, 191, 191, 196, 196, 212, 212, 226, 226, 237, 237, 381, 381, 388, 388, 402, 402, 410, 410, 416, 416, 425, 425, 530, 530, 532, 532, 534, 534, 543, 543, 544, 544, 550, 550, 567, 567, 572, 572, 572, 572, 916, 916, 921, 921, 923, 923, 951, 951, 952, 952, 953, 953, 995, 995, 997, 997, 1010, 1010, 1019, 1019, 1030, 1030, 1062, 1062], "A": [30, 30, 30, 30, 42, 42, 42, 42, 44, 44, 48, 48, 48, 48, 58, 58, 58, 58, 60, 60, 74, 74, 85, 85, 92, 92, 92, 92, 93, 93, 102, 102, 103, 103, 103, 103, 113, 113, 113, 113, 115, 115, 134, 134, 134, 134, 142, 142, 143, 143, 143, 143, 155, 155, 155, 155, 166, 166, 192, 192, 192, 192, 192, 192, 201, 201, 214, 214, 225, 225, 225, 225, 381, 381, 381, 381, 405, 405, 416, 416, 416, 416, 420, 420, 530, 530, 530, 530, 540, 540, 540, 540, 541, 541, 558, 558, 568, 568, 568, 568, 570, 570, 915, 915, 922, 922, 922, 922, 951, 951, 951, 951, 952, 952, 997, 997, 997, 997, 1017, 1017, 1025, 1025, 1025, 1025, 1052, 1052]}, "dispersion_cm-1": {"(ζ, 0, 0)": {"ζ = 0": [-34, 0, 0, 0, 11, 11, 31, 31, 43, 48, 48, 48, 48, 50, 51, 53, 55, 59, 62, 62, 63, 64, 64, "…", 1024, 1024, 1030, 1035, 1081, 1083], "ζ = 1/4*": [-35, 12, 18, 19, 21, 27, 30, 33, 41, 45, 45, 47, 47, 51, 54, "…", 1023, 1026, 1045, 1078, 1084], "ζ = 1/2": [-36, 16, 18, 29, 30, 31, 32, 36, 38, 40, 45, 47, 47, 53, 54, "…", 1022, 1025, 1055, 1072, 1084]}, "(ζ, ζ, 0)": {"ζ = 0": [-34, 0, 0, 0, 11, 11, 31, 31, 43, 48, 48, 48, 48, 50, 51, 53, 55, 59, 62, 62, 63, 64, 64, "…", 1024, 1024, 1030, 1035, 1081, 1083], "ζ = 1/3*": [-35, 18, 18, 24, 34, 34, 37, 39, 39, 39, 39, 42, 49, 55, 55, 58, 59, 59, 61, 61, 64, 68, "…", 989, 989, 1018, 1025, 1025, 1056, 1077, 1077], "ζ = 1/2": [-36, 16, 18, 29, 30, 31, 32, 36, 38, 40, 45, 47, 47, 53, 54, "…", 1022, 1025, 1055, 1072, 1084]}, "(0, 0, ζ)": {"ζ = 0": [0, 0, 0, 11, 11, 31, 31, 33, 43, 48, 48, 48, 48, 50, 51, 51, 55, 59, 62, 62, 64, 64, 74, 78, 78, "…", 1024, 1024, 1030, 1030, 1035, 1045, 1083], "ζ = 1/4*": [20, 20, 24, 24, 31, 31, 35, 47, 47, 48, 48, 49, 49, 54, 54, 54, 55, 56, 56, 64, 64, 66, 74, 83, 83, "…", 1023, 1023, 1028, 1028, 1029, 1045, 1072], "ζ = 1/2": [30, 30, 30, 30, 42, 42, 42, 42, 44, 44, 47, 47, 47, 47, 58, 58, 58, 58, 60, 60, 74, 74, 85, 85, 92, 92, 92, 92, 93, 93, 102, 102, 103, 103, 103, 103, 113, 113, 113, 113, 115, 115, 134, 134, 134, 134, "…", 951, 951, 997, 997, 997, 997, 1017, 1017, 1025, 1025, 1025, 1025, 1052, 1052]}}, "density_of_states": {"bin_width_cm-1": 100, "percent_of_modes": [26, 26, 5, 4, 6, 14, 0, 0, 0, 13, 6], "percent_imaginary": 0.3}, "mean_frequency_cm-1": null, "zero_point_energy_meV_per_atom": null, "vibrational_entropy_J_per_K_mol_atoms": null, "isochoric_heat_capacity_J_per_K_mol_atoms": null}, "structure": {"cell": {"a": 10.041, "c": 7.312}, "sites": [["Pb", "4f", "1/3", "2/3", 0.0053], ["Pb", "6h", 0.257, 0.0108, 0.25], ["P", "6h", 0.4108, 0.3778, 0.25], ["O", "6h", 0.1417, 0.6549, 0.25], ["O", "6h", 0.5279, 0.1186, 0.25], ["O", "12i", 0.0889, 0.3612, 0.5798], ["Cl", "2b", 0, 0, 0]], "relaxed_in": "r²SCAN", "starting_structure": "a measured one from the Crystallography Open Database"}, "ground_state": {"method": "r²SCAN", "program": "our DFT code", "energy_above_hull_meV_per_atom": 0, "magnetic_order": "none"}, "notes_on_the_results": {"notes": ["There are imaginary modes at 2 of the 4 wavevectors that were calculated. The lowest calculated mode is 36i cm⁻¹ at M. It has 66% of its kinetic energy on Pb and 31% on O, and moves the atoms mostly along c. O moves furthest. So the crystal would distort at 0 K, unless zero-point motion prevents it. Heat can make such a structure stable, which harmonic phonons can't show.", "The optical frequencies at Γ are without the shift of the longitudinal modes, which takes none above the highest.", "The sums over the modes don't count as values, since they need every mode to be real. With every imaginary mode, which is 0.3% of all, taken as a real one of the same size, the sums over the zone give a mean frequency of 368 cm⁻¹, a zero-point energy of 68.5 meV per atom, and at 298 K an entropy of 27.8 and a heat capacity of 18.6 J/(K·mol of atoms). The lowest gap in the spectrum runs from 263 to 373 cm⁻¹.", "The remaining notes are on the crystal's structure and ground state.", "The ground state's band edges weren't searched for again with spin–orbit coupling, so its gap with that may be too wide."]}, "run_times": {"this_property": ["Our DFT code, r²SCAN single point, 109 runs: from 19 s (42 atoms, 48 k-points) to 1.7 min (84 atoms, 24 k-points) on 16 vCPUs (AMD EPYC), summing to 1.8 h.", "Our DFT code, r²SCAN DFPT permittivity and Born charges with their ground state (42 atoms, 36 k-points, further k-points of its own for the field's response): 35 s on 16 vCPUs (AMD EPYC).", "phonopy, phonon spectrum and thermal properties from given force constants (42 atoms): 17 s on 4 vCPUs (AMD EPYC).", "phonopy, phonon density of states from given force constants (42 atoms): 7 s on 4 vCPUs (AMD EPYC).", "phonopy, phonon dispersion from given force constants (42 atoms): 3 s on 4 vCPUs (AMD EPYC).", "Together these used 29 vCPU-hours."]}}